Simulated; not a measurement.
{"formula": "Hf2InC", "space_group": "P6_3/mmc", "property": "sound speeds, the Debye temperature, and rough estimates of the thermal conductivity", "method": {"name": "Christoffel's equation for sound, starting from the crystal as relaxed in vdW-DF3-opt2", "program": "VASP 6.6.1", "run_in": "vdW-DF3-opt2", "by_quantity": ["Debye temperature, longitudinal speed of sound, transverse speed of sound: vdW-DF3-opt2, from the elastic constants"], "in_general": "The elastic constants, from strained cells in the ground state's own method, give the speeds and the Debye temperature. Cahill's model gives the conductivity of a glass, and Slack's formula a rough one for the crystal, with no scattering calculated and the anharmonicity guessed from Poisson's ratio. In our test on 51 measured crystals, with r²SCAN's elastic constants, Slack's was typically off by a factor of 2.6, either way. The ground state's own program gives the stresses. Our own scripts fit the elastic constants to them, and apply the published formulas."}, "values": {"longitudinal_sound_speed_of_a_polycrystal_in_km/s": 4.81, "shear_sound_speed_of_a_polycrystal_in_km/s": 2.89, "Debye_mean_of_the_sound_speeds_in_km/s": 3.2, "highest_sound_speed_in_any_direction_in_km/s": 4.98, "lowest_sound_speed_in_any_direction_in_km/s": 2.73, "acoustic_impedance_of_a_polycrystal_in_MRayl": 55.4, "Debye_temperature_from_the_elastic_constants_in_K": 367, "least_lattice_thermal_conductivity_at_300_K_by_Cahill's_model_in_W/(m_K)": 0.8, "lattice_thermal_conductivity_at_300_K_by_Slack's_formula_in_W/(m_K)": null}, "structure": {"cell": {"a": 3.306, "c": 14.744}, "sites": [["Hf", "4f", "1/3", "2/3", 0.5826], ["In", "2c", "1/3", "2/3", 0.25], ["C", "2a", 0, 0, 0]], "relaxed_in": "vdW-DF3-opt2", "starting_structure": "a calculated one from the Materials Project"}, "notes_on_the_results": {"notes": ["Sound, from the elastic constants by VASP's vdW-DF3-opt2: in a polycrystal 4.81 km/s lengthwise and 2.89 in shear, from a bulk modulus of 138 GPa, a shear modulus of 96.3 GPa and a density of 11.51 g/cm³. Its acoustic impedance is 55.4 MRayl.", "The three waves' speeds in km/s are 4.98, 3.06 and 2.73 along a; 4.68, 2.73 and 2.73 along c. Over all directions they range from 2.73 to 4.98.", "Debye temperature: 367 K, from a mean speed of 3.20 km/s, which is over the single crystal's directions and weights the slowest waves most.", "Cahill's model gives 0.80 W/(m K) at 300 K for the conductivity that its lattice would have as a glass, which is roughly the least that it could have.", "In vdW-DF3-opt2 it is a metal, whose electrons carry and scatter heat, so Slack's estimate is left out."]}, "run_times": {"this_calculation": ["The learned potential PET-OMat, finite-difference Hessian to precondition DFT's relaxation, 4 runs (8 atoms): 10 to 11 s each on 4 vCPUs (AMD EPYC), summing to 41 s.", "VASP, vdW-DF3-opt2 relaxation in a fixed cell for the elastic constants, 4 runs (8 atoms, 2,000 k-points): from 6.1 min (2 steps) to 40 min (3 steps) on 16 vCPUs, summing to 76 min.", "Together these used 20 vCPU-hours."]}}